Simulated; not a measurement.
{"formula": "MgSnAsP", "space_group": "I2_12_12_1", "property": "point defect", "of": {"defect": "C on P's site"}, "method": {"name": "r²SCAN+rVV10 supercell at one k-point, searched from several starting structures in PBEsol, corrected for its size, and set against HSE06's band edges", "program": "VASP 6.6.1, with our DFT code for the band edges and the permittivity, and pydefect 0.10.1 for the correction", "known_error": "Twenty-four acceptors' levels were 0.26 eV from measured ones on average, and mostly too deep; formation energies were 0.5 eV off for Schottky and Frenkel pairs, nearly all in halides, and a like calculation of neutral oxygen vacancies was 0.8 eV off."}, "notes": ["Charges from +3 to −1 were calculated, in a supercell of 48 atoms whose images lie 11.1 Å apart. There, at one mean-value k-point, away from Γ, VASP relaxed 13 defect structures with PBEsol, and then, with r²SCAN+rVV10, the best at each charge that the defect held. A relaxation stops, often at its first step in the second functional, once it is predicted to gain under 4 meV more in the first or 8 meV in the second, and that gain is counted. One that runs out of steps may have up to 50 meV left. The size correction (after Kumagai and Oba) uses a static permittivity of 10.9 to 11.8 by axis.", "The remaining notes are on the crystal's structure and ground state.", "The gap in r²SCAN+rVV10 is typically 20 to 30% too narrow, by our tests."], "caution": "Some of these results are doubtful; see the notes after them.", "structure": {"cell": {"a": 5.934, "b": 6.011, "c": 11.674}, "sites": [["Mg", "4c", 0, 0.25, 0.1169], ["Sn", "4c", 0, 0.25, 0.6235], ["As", "4a", 0.7562, 0, 0.25], ["P", "4b", 0.25, 0.9916, 0]], "relaxed_in": "r²SCAN+rVV10", "starting_structure": "a calculated one from the Open Quantum Materials Database"}, "values": {"host_band_gap_eV": 1.71, "stable_charges": [0, -1], "transition_levels": [{"charges": "0/-1", "above_valence_band_eV": 0.2, "below_conduction_band_eV": 1.51, "kind": "probably a shallow acceptor"}], "formation_energy_with_fermi_level_at_valence_band_top_eV": {"+1": 3.7, "0": 3.38, "-1": 3.58}, "formation_energy_with_fermi_level_in_mid_gap_eV": 2.72, "growth_for_these_energies": {"favours_the_defect": "most", "chemical_potentials_from_elements_at_0_K_eV": {"C": 0.0, "P": -0.19}, "in_equilibrium_with": ["elemental C", "solid Sn₄As₃ from the Materials Project", "solid Mg₃P₂ from the Materials Project", "solid MgSnAs₂ from the Materials Project"]}, "unpaired_electrons": {"0": 1, "-1": 0}}, "ground_state": {"method": "r²SCAN+rVV10", "program": "our DFT code", "energy_above_hull_meV_per_atom": 3, "magnetic_order": "none"}, "notes_on_the_results": {"notes": ["Aligned by the mean electrostatic potential, HSE06's valence-band top lies 0.22 eV below r²SCAN+rVV10's, and its conduction-band bottom 0.11 eV above r²SCAN+rVV10's, whose gap is 1.38 eV with the supercell's settings. These values leave out spin–orbit coupling, which narrows the ground state's gap by 0.04 eV. Unless it is said below, a deep level stays put while those edges move, so its depth changes by that edge's shift.", "No positive state was found to be stable in the gap (though the crossing (+1/0) lies only 0.33 eV inside the valence band). At a charge of 0 the hole has a wide orbital made of the band's own states, so that hole's energy is counted from the valence-band top, and moves with it from r²SCAN to HSE06.", "At a charge of −1, it has 2 Sn at 2.16 Å and 2 Mg at 2.18 Å, where P had 2 Sn at 2.53 Å and 2 Mg at 2.54 Å. At a charge of 0, with one unpaired electron, it has 2 Sn at 2.16 Å and 2 Mg at 2.21 Å, where P had 2 Sn at 2.53 Å and 2 Mg at 2.54 Å.", "At a charge of +1 it or the atoms near it can rearrange, but the best such structure that was found misses being stable by 0.33 eV where it comes nearest: it has 1 P at 1.89 Å, 2 Sn at 2.21 to 2.24 Å and 1 Mg at 2.22 Å, where P had 2 Sn at 2.53 Å and 2 Mg at 2.54 Å (of which 1 Mg is now 4.15 Å away), and lies 1.2 Å off the site, and one P atom has moved 1.2 Å towards the defect's site.", "These energies put the crystal 3 meV per atom above its competing phases of other formulas, which is within the functional's error, so it is taken as level with them, which narrows the chemical potentials' range or fixes them.", "The following capture's numbers are only for information, and aren't settled, since a carrier has a wide orbital, which so small a cell confines. At a charge of 0 the defect can capture an electron from the conduction-band bottom, which frees 1.51 eV. The atoms then move, by 0.7 amu^½ Å in mass-weighted distance, and give 0.05 eV to phonons, so the emission peaks at 1.46 eV. Of that relaxation, 0.03 eV is the correction for the cell's size, mostly for the ions' polarisation beyond it. The motion and its forces are only those within the cell. They relax too little within the cell for the phonons' energy to be told from noise, but by a classical estimate the band is 0.12 eV wide at half its height at 300 K. As it came, that energy is 34 meV, for a Huang–Rhys factor of 1.6, which is only for information. The two states' parabolas cross 9.8 eV up, which is the classical barrier to capture without light. Any error in HSE06's gap passes into these energies.", "With the Fermi level at the valence-band top, the formation energy is 4.63 eV at a charge of +3 and 4.04 eV at +2. By these runs those charges are never stable, and in a larger cell the defect may not keep them.", "The level (0/−1) is probably shallow, since nearly all of its depth is the correction for the cell's size. Only the nearest neighbours are listed, so longer bonds may be left out."]}, "run_times": {"this_property": ["Our DFT code, r²SCAN single point, 2 runs (8 atoms): 4 s (48 k-points) and 14 s (200 k-points) on 4 vCPUs.", "Our DFT code, r²SCAN single point with band energies, 3 runs (8 atoms): from 5 s (5×5×5 k-mesh, bands at 4 k-points) to 22 s (48 k-points, bands at 76 k-points) on 4 vCPUs, summing to 41 s.", "Our DFT code, HSE06 single point with band energies (8 atoms, 75 k-points, bands at 3 k-points): 69 s on 16 vCPUs (AMD EPYC).", "Our DFT code, r²SCAN DFPT Γ-point phonons, permittivity and Born charges with their ground state (8 atoms, 135 k-points, 540-point k-mesh for the density and further k-points of its own for the field's response): 82 s on 16 vCPUs (AMD EPYC).", "pydefect, finite-size charge corrections, 16 runs: 2 to 4 s each on 4 vCPUs (AMD EPYC), summing to 40 s.", "Its runs, timed or not, include those on the perfect crystal, and any on an element, but not those behind its hull of competing phases."]}}